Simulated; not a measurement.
{"material": "amorphous SiO₂/largely crystalline HfO₂ with an oxide layer of 50% La and 50% Ta", "family": "dipole layers between amorphous silica and largely crystalline hafnia", "design": {"dopant": "La", "codopant": "Ta", "share": 50}, "added_cations_1e14_per_cm2": {"La": 3.63, "Ta": 3.63}, "method": "Learned potentials made this structure. NEP89 quenched the two films, and PET-MAD relaxed them, and then, with every mass set to 25 u, melted the middle of the stack at 5000 K, held it at 3200 K for 4.5 ps, cooled it to 1400 K in 9 ps and then to 100 K, and relaxed it. r²SCAN at 500 eV (PAW, Γ point, dipole correction) then relaxed it for up to 12 steps, towards 0.12 eV/Å. Atoms tagged 0 stayed where the potentials put them, and those tagged 2 moved as one body. The undoped stacks' and crystalline oxides' values were calculated beforehand in the DFT code, with the same PAW files. A threshold shift is the vacuum step of a blank, which is the same stack with a layer of HfO₂, less this stack's.", "check_against_measurements": "This method missed its check: for six elements, differences between mean shifts were 0.32 V off, where 0.25 was allowed and predicting no change gives 0.44. That supports a large change's direction, and not its size. The other quantities are unchecked.", "limits": "There is no silicon channel, gate metal or fixed charge, and the layer was put at the interface by hand. The potentials have no explicit long-range electrostatics. PET-MAD's energies favour large dipoles more than r²SCAN's do, so it probably exaggerates differences between layers. The slab's free faces can set its gap. The melt's height is fixed by an assumed volume for each oxide, which the added thickness mostly repeats.", "note": "This is one small glass. Its step scatters from glass to glass by 0.6 to 1.2 V, depending on the layer, so only the mean of many is a prediction. A state's shares are as the DFT code divides it among the atoms, and another division would give other shares.", "zero_of_the_shifts": "The blank only adds HfO₂ to HfO₂, which should shift nothing, yet its vacuum step lies 0.26 ± 0.05 V from that of the stack with no layer, for an unknown cause. So the zero of these shifts is unsure by about that much, and those from the blank were mostly more negative than the measured ones.", "threshold_shift_of_all_cells_V": {"mean": -0.384, "standard_error": 0.066, "cells": 128, "mean_from_the_stack_with_no_layer": -0.119}, "r2SCAN": {"vacuum_step_hafnia_less_silica_eV": -0.696, "slab_gap_eV": 3.869, "highest_filled_state_shares": {"O": 0.95, "Si": 0.0, "Hf": 0.05, "La": 0.0, "Ta": 0.0}, "lowest_empty_state_shares": {"O": 0.33, "Si": 0.01, "Hf": 0.21, "La": 0.3, "Ta": 0.14}, "threshold_shift_V": -0.889, "largest_force_left_eV_per_angstrom": 0.93, "dopants": {"La": {"effective_coordination_number": 5.73, "oxygen_bond_angstrom": 2.472, "share_of_its_oxygens_on_Si": 0.17, "share_of_its_oxygens_on_Hf": 0.71}, "Ta": {"effective_coordination_number": 5.31, "oxygen_bond_angstrom": 1.963, "share_of_its_oxygens_on_Si": 0.35, "share_of_its_oxygens_on_Hf": 0.35}}, "Si_O_Si_bridges": 44, "oxygens_on_one_Si": 8, "O_O_bonds": 0}, "structure_from_the_learned_potentials": {"cell_angstrom": [10.5, 10.5, 30.0], "elements": "O O Si O O O O Si O O O Si O O O Si O Si Si O O O O O O O Si O Si Si O O O Si O O Si O Si O Si O O O O Si O O Si O Si O O O O Si O O Si O O Si Si O O Si Si O Si Si O O O Hf O Hf O Hf Hf Hf Hf Hf O O O O O Hf O O O O O O O Hf O Hf O Hf O Hf O O Hf O Hf O Hf O O O Hf O O O O Hf O O O O O Hf O Hf Hf O O O Hf O Hf O O O O Hf O Hf O O O O La Ta O O La Ta O O O O O O Ta O Ta La O O O O O O La O", "tags": "011101100111100111110100110110010101000001100110000011000111101100001101111222121222221211121211222122211122121111222122121211211211111122222121111111111111111111111111", "positions_angstrom": [[8.967, 6.445, 8.438], [8.196, 8.402, 13.066], [1.252, 3.297, 12.077], [5.02, 6.835, 9.948], [9.405, 0.626, 8.324], [8.302, 5.736, 12.668], [9.155, 4.77, 10.477], [9.169, 3.607, 6.569], [5.308, 5.463, 5.61], [6.368, 1.61, 11.112], [4.525, 10.065, 17.084], [7.688, 7.191, 12.177], [3.63, 7.774, 11.988], [7.286, 8.563, 8.201], [1.901, 3.538, 7.851], [0.784, 0.206, 12.231], [8.616, 0.639, 10.834], [2.001, 4.318, 9.242], [9.65, 10.47, 9.787], [2.886, 9.415, 9.949], [4.008, 9.13, 7.69], [3.577, 4.739, 9.414], [6.119, 5.39, 8.043], [0.86, 5.498, 9.111], [4.504, 10.383, 11.687], [8.211, 3.014, 12.229], [3.455, 10.267, 8.686], [4.966, 3.27, 13.596], [3.295, 9.316, 11.507], [6.698, 5.622, 6.491], [3.082, 10.198, 5.528], [0.535, 0.17, 10.612], [2.336, 0.606, 7.862], [5.58, 0.269, 16.05], [7.866, 4.524, 6.144], [1.134, 1.76, 12.572], [9.377, 0.523, 6.697], [7.292, 7.122, 6.135], [1.704, 3.716, 6.248], [3.676, 7.601, 5.395], [1.979, 0.696, 6.267], [2.084, 9.733, 12.497], [6.089, 7.171, 12.398], [3.804, 6.419, 7.575], [4.608, 0.813, 9.209], [4.072, 3.723, 12.346], [7.695, 0.712, 13.347], [8.884, 2.026, 6.244], [8.414, 7.812, 9.112], [9.402, 3.874, 8.154], [4.685, 5.792, 8.766], [0.396, 0.261, 6.119], [1.451, 3.387, 10.458], [8.933, 4.778, 15.728], [2.661, 4.949, 5.685], [9.754, 5.168, 9.059], [0.123, 4.007, 5.886], [10.481, 4.146, 12.618], [7.749, 1.469, 11.921], [4.587, 5.175, 11.883], [7.859, 7.375, 10.573], [7.172, 8.71, 6.567], [8.994, 4.419, 12.028], [4.027, 2.525, 11.236], [8.358, 9.813, 6.198], [4.127, 9.036, 6.074], [3.829, 6.07, 5.992], [2.122, 2.226, 5.691], [4.83, 6.719, 11.551], [4.871, 1.207, 10.794], [5.762, 9.239, 5.902], [9.573, 8.879, 9.472], [1.934, 9.12, 15.935], [7.354, 3.182, 19.466], [2.124, 9.842, 18.831], [3.9, 9.452, 23.07], [0.399, 5.571, 24.55], [2.147, 1.615, 24.174], [0.492, 8.469, 19.217], [7.396, 4.208, 23.08], [5.689, 5.932, 20.414], [2.148, 6.868, 24.178], [9.138, 5.618, 22.599], [7.4, 8.016, 24.605], [9.136, 0.367, 22.587], [0.398, 8.013, 24.601], [3.758, 9.68, 20.898], [0.398, 4.205, 23.076], [7.397, 4.531, 21.001], [7.492, 9.771, 20.96], [8.915, 1.982, 18.72], [5.651, 8.337, 22.79], [3.996, 7.042, 20.567], [2.147, 5.617, 22.595], [2.069, 4.545, 18.828], [2.17, 5.888, 20.407], [7.396, 2.763, 24.603], [7.398, 9.454, 23.071], [9.144, 3.091, 22.787], [9.129, 5.841, 20.438], [9.147, 8.338, 22.786], [0.397, 9.453, 23.072], [7.392, 0.321, 24.545], [0.433, 4.47, 20.868], [3.882, 8.574, 19.131], [0.452, 9.671, 20.919], [9.144, 1.617, 24.173], [5.646, 3.091, 22.789], [2.137, 0.618, 20.505], [5.649, 5.62, 22.597], [5.663, 9.577, 19.239], [2.174, 7.315, 18.886], [0.318, 3.145, 19.208], [3.914, 1.684, 20.773], [3.899, 0.318, 24.544], [2.15, 3.088, 22.784], [0.398, 2.761, 24.596], [9.095, 0.489, 20.439], [5.645, 0.368, 22.585], [3.898, 8.012, 24.601], [10.169, 10.127, 13.212], [2.148, 8.338, 22.786], [0.492, 3.089, 17.128], [5.65, 6.867, 24.183], [5.707, 4.516, 19.003], [3.98, 3.114, 19.318], [5.646, 1.614, 24.174], [5.82, 4.441, 15.893], [3.832, 4.506, 20.877], [0.39, 0.32, 24.543], [5.725, 0.548, 20.542], [9.286, 8.094, 15.427], [2.055, 4.391, 16.705], [7.466, 1.78, 20.863], [9.063, 4.447, 18.994], [9.679, 7.085, 18.202], [7.395, 5.571, 24.561], [9.147, 6.868, 24.183], [3.895, 2.76, 24.603], [3.898, 4.204, 23.077], [2.145, 0.365, 22.591], [5.721, 1.994, 19.064], [3.898, 5.57, 24.552], [7.442, 6.932, 20.098], [2.35, 0.612, 16.64], [4.69, 2.928, 15.475], [0.318, 7.001, 20.615], [2.782, 3.259, 15.2], [7.441, 8.564, 18.225], [5.461, 6.231, 16.535], [6.266, 1.796, 16.316], [2.527, 4.032, 12.722], [9.453, 0.491, 15.608], [2.155, 2.005, 18.994], [9.411, 9.734, 18.839], [7.386, 6.663, 16.779], [9.422, 6.455, 16.345], [4.398, 0.966, 15.072], [8.627, 9.796, 14.4], [2.63, 7.45, 14.942], [5.224, 7.174, 18.264], [0.836, 5.974, 16.049], [3.504, 5.804, 16.532], [3.834, 3.05, 17.291], [6.872, 9.835, 15.65], [5.02, 7.377, 15.215], [8.744, 2.544, 16.235], [0.285, 1.694, 20.623]]}, "structure_after_r2SCAN": {"cell_angstrom": [10.5, 10.5, 30.0], "elements": "O O Si O O O O Si O O O Si O O O Si O Si Si O O O O O O O Si O Si Si O O O Si O O Si O Si O Si O O O O Si O O Si O Si O O O O Si O O Si O O Si Si O O Si Si O Si Si O O O Hf O Hf O Hf Hf Hf Hf Hf O O O O O Hf O O O O O O O Hf O Hf O Hf O Hf O O Hf O Hf O Hf O O O Hf O O O O Hf O O O O O Hf O Hf Hf O O O Hf O Hf O O O O Hf O Hf O O O O La Ta O O La Ta O O O O O O Ta O Ta La O O O O O O La O", "tags": "011101100111100111110100110110010101000001100110000011000111101100001101111222121222221211121211222122211122121111222122121211211211111122222121111111111111111111111111", "positions_angstrom": [[8.967, 6.445, 8.438], [8.294, 8.29, 13.06], [1.282, 3.335, 12.065], [5.02, 6.844, 9.938], [9.405, 0.626, 8.324], [8.22, 5.655, 12.644], [9.131, 4.751, 10.46], [9.169, 3.607, 6.569], [5.308, 5.463, 5.61], [6.432, 1.635, 11.05], [4.627, 9.68, 16.772], [7.681, 7.133, 12.162], [3.656, 7.822, 11.981], [7.286, 8.563, 8.201], [1.901, 3.538, 7.851], [0.83, 0.246, 12.159], [8.663, 0.618, 10.812], [2.007, 4.323, 9.237], [9.687, 10.46, 9.766], [2.908, 9.427, 9.96], [4.008, 9.13, 7.69], [3.58, 4.742, 9.418], [6.119, 5.39, 8.043], [0.86, 5.498, 9.111], [4.588, 10.391, 11.664], [8.318, 2.947, 12.254], [3.455, 10.267, 8.686], [5.192, 3.279, 13.477], [3.346, 9.358, 11.51], [6.698, 5.622, 6.491], [3.082, 10.198, 5.528], [0.591, 0.192, 10.548], [2.336, 0.606, 7.862], [5.735, 0.049, 15.876], [7.866, 4.524, 6.144], [1.072, 1.802, 12.57], [9.377, 0.523, 6.697], [7.292, 7.122, 6.135], [1.704, 3.716, 6.248], [3.676, 7.601, 5.395], [1.979, 0.696, 6.267], [2.168, 9.867, 12.494], [6.088, 7.23, 12.392], [3.804, 6.419, 7.575], [4.608, 0.813, 9.209], [4.144, 3.727, 12.332], [7.72, 0.615, 13.279], [8.884, 2.026, 6.244], [8.414, 7.812, 9.112], [9.402, 3.874, 8.154], [4.685, 5.792, 8.766], [0.396, 0.261, 6.119], [1.475, 3.388, 10.453], [9.486, 4.804, 15.528], [2.661, 4.949, 5.685], [9.754, 5.168, 9.059], [0.123, 4.007, 5.886], [10.53, 4.23, 12.578], [7.787, 1.436, 11.89], [4.593, 5.215, 11.889], [7.858, 7.352, 10.564], [7.172, 8.71, 6.567], [9.015, 4.396, 12.013], [4.075, 2.528, 11.223], [8.358, 9.813, 6.198], [4.127, 9.036, 6.074], [3.829, 6.07, 5.992], [2.122, 2.226, 5.691], [4.834, 6.757, 11.542], [4.927, 1.223, 10.771], [5.762, 9.239, 5.902], [9.585, 8.869, 9.472], [1.66, 9.149, 16.592], [7.934, 3.488, 19.264], [2.821, 10.179, 18.698], [4.502, 9.772, 22.773], [1.0, 5.891, 24.253], [2.749, 1.936, 23.876], [1.145, 8.818, 18.707], [7.997, 4.528, 22.783], [6.25, 6.274, 20.096], [2.75, 7.188, 23.881], [9.74, 5.939, 22.302], [8.002, 8.336, 24.308], [9.738, 0.688, 22.29], [1.0, 8.334, 24.304], [4.496, 10.03, 20.644], [0.999, 4.525, 22.778], [7.956, 4.871, 20.701], [8.046, 10.053, 20.615], [9.439, 2.221, 18.504], [6.252, 8.658, 22.492], [4.536, 7.392, 20.396], [2.749, 5.938, 22.298], [2.516, 4.765, 18.582], [2.771, 6.221, 20.097], [7.997, 3.083, 24.306], [7.999, 9.774, 22.773], [9.746, 3.412, 22.49], [9.789, 6.209, 20.103], [9.749, 8.658, 22.489], [0.998, 9.773, 22.775], [7.994, 0.641, 24.248], [0.986, 4.802, 20.615], [4.559, 8.925, 18.924], [1.043, 9.969, 20.576], [9.745, 1.938, 23.876], [6.248, 3.412, 22.492], [2.694, 0.922, 20.278], [6.251, 5.94, 22.3], [6.274, 10.05, 18.737], [2.918, 7.622, 18.456], [0.834, 3.412, 19.015], [4.49, 2.003, 20.514], [4.501, 0.638, 24.246], [2.751, 3.409, 22.487], [1.0, 3.082, 24.299], [9.669, 0.741, 20.146], [6.247, 0.689, 22.288], [4.5, 8.333, 24.304], [10.199, 10.1, 13.082], [2.75, 8.659, 22.489], [0.984, 3.049, 16.918], [6.251, 7.187, 23.886], [6.277, 4.842, 18.644], [4.53, 3.385, 19.085], [6.247, 1.934, 23.876], [6.383, 4.232, 15.815], [4.445, 4.833, 20.558], [0.991, 0.641, 24.246], [6.312, 0.854, 20.249], [9.55, 8.087, 15.345], [2.485, 4.402, 16.465], [8.048, 2.084, 20.629], [9.658, 4.711, 18.717], [10.225, 7.253, 18.056], [7.996, 5.892, 24.264], [9.748, 7.189, 23.885], [4.496, 3.081, 24.306], [4.5, 4.525, 22.78], [2.747, 0.686, 22.293], [6.297, 2.349, 18.826], [4.499, 5.891, 24.255], [8.054, 7.27, 19.922], [2.461, 0.853, 16.578], [5.114, 2.81, 15.344], [1.027, 7.34, 20.218], [3.146, 3.1, 15.081], [8.065, 8.736, 17.984], [6.062, 6.01, 16.676], [6.495, 1.524, 16.162], [2.592, 3.989, 12.732], [9.526, 0.483, 15.51], [2.672, 2.269, 18.774], [9.987, 10.006, 18.525], [7.972, 6.482, 16.874], [9.865, 6.472, 16.235], [4.559, 0.839, 14.984], [8.731, 9.734, 14.288], [3.199, 7.691, 15.763], [5.873, 7.323, 18.275], [1.348, 6.049, 15.978], [4.094, 5.644, 16.652], [4.299, 3.029, 17.09], [7.061, 9.641, 15.517], [5.628, 7.208, 15.427], [9.089, 2.59, 16.063], [0.823, 2.005, 20.411]]}, "run_times": ["melt and quench of 2 cells with the learned potential PET-MAD, 64 runs (168 atoms): 2,310 to 6,753 s each on 4 vCPUs (AMD EPYC, Intel Xeon).", "r²SCAN relaxation, 128 runs (168 atoms): 128 to 709 s each on 16 vCPUs (AMD EPYC, Intel Xeon).", "HSE06 single point, 4 runs (168 atoms): 451 to 754 s each on 16 vCPUs (AMD EPYC)."]}